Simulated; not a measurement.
{"formula": "Au7Sb", "space_group": "C2/m", "property": "plasma frequency and Fermi velocity", "method": {"name": "r²SCAN", "program": "The DFT code and BoltzTraP2 26.3.1", "known_error": "In our tests on 28 metals, its plasma frequencies missed the measured ones by 13% in the median and were mostly too high, most of all in the magnets Fe and FeSn, at 1.7 and 2.6 times the measured."}, "notes": ["BoltzTraP2 interpolated the bands from 2886 irreducible k-points. The sums over the Fermi surface are at 300 K, without spin–orbit coupling. The plasma frequency is Drude's, unscreened. All electrons are taken to have one mean free path λ, which isn't calculated. Correlations that make electrons heavier are left out."], "values": {"plasma_frequency_eV": 5.92, "rms_fermi_velocity_1e5_m_per_s": 9.33, "resistivity_times_mean_free_path_1e-16_ohm_m2": 13.7, "lowest_plasma_frequency_eV": 5.75, "highest_plasma_frequency_eV": 6.09, "resistivity_times_mean_free_path_along_best_axis_1e-16_ohm_m2": 13.1, "resistivity_times_mean_free_path_along_worst_axis_1e-16_ohm_m2": 14.7}, "structure": {"cell": {"a": 9.374, "b": 3.989, "c": 8.602, "beta": 112.79}, "sites": [["Au", "2a", 0, 0, 0], ["Au", "4i", 0.2395, 0, 0.3654], ["Au", "4i", 0.2584, 0, 0.8814], ["Au", "4i", 0.5102, 0, 0.7615], ["Sb", "2c", 0, 0, 0.5]], "relaxed_in": "r²SCAN", "starting_structure": "a calculated one from the Alexandria database"}, "ground_state": {"method": "r²SCAN", "program": "dft", "energy_above_hull_meV_per_atom": 71, "magnetic_order": "none"}, "notes_on_the_results": {"notes": ["The plasma frequency is 6.09 eV along b, 5.91 at 14° from c and 5.75 at 14° from the normal to the bc plane, with a root mean square of 5.92. On their own k-mesh, these sums have 0.29 states per eV and atom at the Fermi level.", "The resistivity times λ is 13.1 × 10⁻¹⁶ Ω m² along b, 13.5 at 7° from [10−1] and 14.7 at 2° from [101], with a harmonic mean of 13.7."]}, "run_times": {"this_property": ["r²SCAN single point with band energies, 10 runs (8 atoms, 288 k-points): from 11 s (bands at 148 k-points) to 23 s (bands at 962 k-points) on 16 vCPUs (AMD EPYC), summing to 2.9 min.", "BoltzTraP2, band interpolation and Boltzmann transport, 4 runs (8 atoms): from 10 s (4 bands, 148 irreducible k-points) to 55 s (5 bands, 2,886 irreducible k-points) on 4 vCPUs (AMD EPYC), summing to 94 s.", "Together these used 52 vCPU-minutes."]}}